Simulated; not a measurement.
{"material": "amorphous Al₂O₃", "defect": "Si in place of Al", "method": "These results are calculated by density functional theory, in the hybrid HSE06 unless a key names another functional. The film is modelled by 6 periodic cells, with no surface, which were chosen from 8 for a low energy and a wide gap. First the learned potential PET-MAD-S 1.6 quenched them from the melt at about 60 K/ps, with springs to keep hot anions from pairing. r²SCAN then aged each by keeping whichever of over 100 local disturbances lowered it, and r²SCAN+rVV10 relaxed it to zero stress. Plain r²SCAN then relaxed its atoms once more. Each site is a random Al atom of a cell. The film only relaxes about the defect, and isn't melted or annealed with it, so an impurity that was there during growth may be bonded otherwise. Our plane-wave PAW DFT code relaxed each charge at fixed volume and spin, first in r²SCAN (500 eV) from distorted starts and from the neighbouring charges' structures, and then in HSE06 (450 eV) from the best of those, at the k-point (¼, ¼, ¼), with Γ too for the band edges. Spin–orbit coupling and zero-point motion are left out. Charged cells have Kumagai and Oba's correction, and vertical levels that of Gake et al., both in our own code, with the film's dielectric constants from perturbation theory in r²SCAN, at Γ in one to three of its cells.", "known_error": "In our tests, mostly on vacancies, H and main-group guests in oxides and nitrides, a site's thermodynamic level in HSE06 moved by 0.05 eV in VASP at the same structures (root mean square), by 0.2 in a cell four times as large, and by 0.2 with 60% more starts, which moved a mean of six sites by 0.1. Most hardly moved, and a few by 1 eV or more. Those starts moved HSE06's vertical levels by 0.4 eV, and formation energies in both HSE06 and r²SCAN by 0.2, apart from two sites in Si₃N₄. Where we compared them, HSE06's gaps of such cells lay from about 1.5 eV under measured ones (SiO₂ and AlN) to about 1 over (Nb₂O₅), so whether a level near an edge is in a real film's gap isn't settled.", "check_against_measurements": "In HSE06, eleven vertical levels in amorphous oxides were 0.9 eV from measured absorption, photoemission and detrapping energies (root mean square), which misses our bar of 0.6, though an absorption also has the attraction that these leave out. The error in a change was 1.2 eV, against 2.1 for predicting none. HSE06's thermodynamic levels in two silicate glasses failed against redox potentials in melts: under 80% of pairs were in order, and changes were worse than predicting none. A melt compensates each charge and these cells don't, and the errors follow the defect's charge, by about 1 eV for each unit.", "definitions": "A level is the Fermi level at which two relaxed charges are equal in energy, whatever barrier lies between them. A vertical level keeps the atoms of its first charge, and has no attraction between electron and hole. Each method's edges are its own highest filled and lowest empty levels of the same cell with nothing added. They can be tail states, and they and the film's own traps can lie on the miscoordinated atoms that a fast quench leaves. U is the level at which a charge gains an electron less that at which it loses one. It is given only at sites where every carrier is on or beside the defect, and the spin on the Si changes in both steps with no bond between anions made or broken, so its mean needn't be the difference of the mean levels. A carrier counts as spread if under about half of it lies in a sphere of 15 atoms' volume. So small a cell can't hold a shallow, hydrogen-like state. A state with no unpaired electron is spin-restricted. Each method has its own state of each charge, which is the lowest that it found, except that one with a spread carrier has to be 0.7 eV lower to count, and one with a carrier trapped elsewhere 0.5 eV. Charges that weren't tried can be lower, as the film itself can trap further carriers. A bond is any contact within 0.45 Å of the covalent radii's sum that no third atom bridges at over 80°. Formation energies have the Fermi level at the method's own valence edge, and exchange atoms with Si and fcc Al. They leave out what the glass itself gained, where undoing the defect shows a gain. If the Si held all the change, its formal valence would be the charge plus 3. An atom's spin or share is that in its Voronoi cell.", "charges_tried": ["+1", "0", "−1"], "site": "3 of 6", "place_angstrom": [4.91, 2.13, 0.48], "bonds_of_the_Al_that_was_there_in_r2scan": "O at 1.79, O at 1.81, O at 1.84, O at 1.85, O at 1.99 Å", "the_host_cells_atoms_by_number_of_bonds_in_r2scan": {"Al": {"4": 24, "5": 19, "6": 1}, "O": {"2": 4, "3": 59, "4": 3}}, "structure_before_relaxing_made_from_the_r2scan_host": {"lattice_angstrom": [[10.36, -0.039, 0.271], [-0.034, 10.699, -0.003], [0.277, 0.0, 10.578]], "positions_angstrom": {"Al1": [6.64, 3.49, 2.89], "Al2": [4.87, 0.6, 7.61], "Al3": [2.27, 4.06, 1.76], "Al4": [3.29, 3.56, 9.6], "Al5": [0.26, 8.84, 6.88], "Al6": [3.86, 2.22, 3.16], "Al7": [3.17, 7.87, 3.93], "Al8": [5.97, -0.2, 2.23], "Al9": [10.06, 8.43, 10.14], "Al10": [8.07, 2.17, 9.55], "Al11": [4.71, -0.04, 4.65], "Al12": [8.14, 10.13, 8.16], "Al13": [0.46, 6.26, 5.13], "Al14": [3.46, 5.35, 4.43], "Al15": [5.37, 5.02, 0.51], "Al16": [1.55, 4.8, 7.58], "Al17": [7.13, 4.72, 5.48], "Al18": [10.1, 0.79, 10.67], "Al19": [1.89, 7.46, 0.78], "Al20": [8.29, 7.27, 4.02], "Al21": [7.85, 9.95, 4.78], "Al22": [5.95, 6.98, 3.01], "Al23": [2.87, 0.37, 9.79], "Al24": [0.23, 5.87, 2.11], "Al25": [1.54, 1.74, 7.71], "Al26": [2.73, 7.64, 8.69], "Al27": [7.89, 6.03, 0.9], "Al28": [6.01, 8.45, 6.64], "Al29": [8.56, 1.35, 2.71], "Al30": [9.77, 3.57, 4.16], "Al31": [2.48, 9.98, 6.29], "Al32": [5.62, 10.11, 9.77], "Al33": [0.95, 1.42, 2.79], "Al34": [4.57, 7.96, 0.97], "Al35": [2.71, 10.08, 2.18], "Al36": [9.54, 3.67, 7.27], "Al37": [4.51, 5.61, 7.4], "Al38": [10.14, 9.27, 2.44], "Al39": [4.81, 3.06, 5.75], "Al40": [7.15, 7.49, 9.43], "Al41": [9.93, 0.85, 5.75], "Al42": [10.46, 4.06, 10.46], "Al43": [6.22, 3.58, 8.28], "O44": [9.73, 6.1, 3.99], "O45": [8.01, 3.18, 8.09], "O46": [0.76, 10.31, 5.93], "O47": [9.71, 9.16, 8.56], "O48": [5.12, 10.07, 6.33], "O49": [7.03, 6.0, 4.34], "O50": [5.39, 2.39, 2.24], "O51": [5.5, 8.72, 2.36], "O52": [8.98, 8.91, 3.73], "O53": [2.1, 6.56, 4.51], "O54": [1.24, 0.91, 9.28], "O55": [1.8, 3.81, 10.6], "O56": [6.08, 3.57, 4.6], "O57": [1.96, 5.85, 1.54], "O58": [8.75, 4.0, 5.64], "O59": [3.99, 3.88, 0.65], "O60": [2.33, 10.07, 0.54], "O61": [8.89, 0.64, 4.27], "O62": [9.52, 5.29, 1.0], "O63": [4.83, 7.33, 7.3], "O64": [8.72, 0.54, 9.47], "O65": [9.81, 9.76, 0.74], "O66": [3.24, 9.4, 4.8], "O67": [7.5, 0.5, 1.72], "O68": [6.82, 5.84, 10.0], "O69": [4.52, 6.76, 4.11], "O70": [0.61, 4.18, 2.72], "O71": [6.48, 0.24, 8.48], "O72": [6.27, 4.9, 6.99], "O73": [6.35, -0.06, 4.04], "O74": [3.4, 4.04, 3.31], "O75": [10.36, 2.04, 7.15], "O76": [5.26, 6.37, 12.15], "O77": [8.5, 10.51, 6.46], "O78": [2.94, 0.8, 7.09], "O79": [3.82, 1.87, 9.85], "O80": [7.62, 7.09, 2.31], "O81": [2.41, 2.12, 2.14], "O82": [4.13, 1.72, 4.85], "O83": [1.13, 10.33, 2.92], "O84": [2.72, 6.01, 7.96], "O85": [10.08, 7.45, 6.29], "O86": [6.79, 4.61, 1.56], "O87": [3.88, 4.59, 5.97], "O88": [6.04, 8.53, 10.32], "O89": [5.19, 0.34, 0.63], "O90": [4.09, 0.24, 2.92], "O91": [7.08, 8.35, 5.21], "O92": [0.41, 2.14, 4.32], "O93": [2.04, 8.68, 7.39], "O94": [2.98, 8.29, 2.2], "O95": [10.09, 1.34, 1.84], "O96": [8.33, 3.04, 3.17], "O97": [6.45, 2.78, 9.97], "O98": [4.09, 10.17, 8.88], "O99": [7.21, 8.49, 7.98], "O100": [10.36, 4.52, 8.72], "O101": [8.67, 7.4, 10.3], "O102": [3.35, 7.56, -0.3], "O103": [0.7, 4.76, 6.04], "O104": [5.34, 2.32, 7.24], "O105": [2.33, 3.29, 8.04], "O106": [1.25, 7.65, 9.76], "O107": [4.68, 4.48, 8.83], "O108": [9.48, 2.62, 10.47], "O109": [10.73, 7.66, 2.03], "Si110": [4.91, 2.13, 0.48]}}, "gap_in_hse06_ev": 5.53, "gap_in_r2scan_ev": 4.41, "levels": [{"charges": "+1/0", "above_valence_edge_in_hse06_ev": 5.47, "below_conduction_edge_in_hse06_ev": 0.05, "above_valence_edge_in_r2scan_ev": 4.48}, {"charges": "0/−1", "above_valence_edge_in_hse06_ev": 3.74, "below_conduction_edge_in_hse06_ev": 1.79, "above_valence_edge_in_r2scan_ev": 2.92}, {"charges": "+1/−1", "above_valence_edge_in_hse06_ev": 4.6, "below_conduction_edge_in_hse06_ev": 0.92, "above_valence_edge_in_r2scan_ev": 3.7}], "vertical_levels": [{"from_charge": "0", "to_charge": "+1", "above_valence_edge_in_hse06_ev": 3.07, "below_conduction_edge_in_hse06_ev": 2.45}, {"from_charge": "−1", "to_charge": "0", "above_valence_edge_in_hse06_ev": 0.61, "below_conduction_edge_in_hse06_ev": 4.92}], "u_by_charge_in_hse06_ev": {"0": -1.73}, "states_in_hse06": [{"charge": "+1", "unpaired_electrons": 0, "lowest_of_the_charges_tried_at_fermi_levels": "below 4.60 eV", "formation_energy_in_r2scan_ev": -0.42, "correction_included_in_hse06_ev": 0.25, "bonds_of_the_added_Si": "O at 1.67, O at 1.71, O at 1.72, O at 1.75, O at 1.82 Å", "unpaired_electrons_tried_in_either_method": [0], "starts": {"HSE06": 1, "r²SCAN": 7}, "largest_force_ev_per_angstrom": 0.039, "relaxed_positions_of_atoms_that_moved_over_0.15_angstrom": {"O59": [4.12, 3.83, 0.61], "O89": [5.23, 0.53, 0.59]}}, {"charge": "0", "unpaired_electrons": 1, "carriers": "on or beside the defect", "formation_energy_in_r2scan_ev": 4.07, "bonds_of_the_added_Si": "O at 1.74, O at 1.75, O at 1.81, O at 1.86, O at 1.94 Å", "atoms_with_most_spin": [{"atom": "Si110", "spin": 0.42}, {"atom": "Al6", "spin": 0.1, "from_the_added_atom_angstrom": 2.6, "bonds": "O at 1.78, O at 1.83, O at 1.85, O at 1.93, O at 1.98 Å"}], "unpaired_electrons_tried_in_either_method": [1], "starts": {"HSE06": 1, "r²SCAN": 10}, "largest_force_ev_per_angstrom": 0.028, "relaxed_positions_of_atoms_that_moved_over_0.15_angstrom": {"Al6": [3.92, 2.18, 2.98], "O50": [5.6, 2.39, 2.22], "O81": [2.3, 2.15, 2.26], "O89": [5.32, 0.43, 0.56], "O97": [6.34, 2.72, 10.07]}}, {"charge": "−1", "unpaired_electrons": 0, "carriers": "on or beside the defect", "lowest_of_the_charges_tried_at_fermi_levels": "above 4.60 eV", "formation_energy_in_r2scan_ev": 6.99, "correction_included_in_hse06_ev": 0.12, "bonds_of_the_added_Si": "O at 1.67, O at 1.69, O at 1.70, Al at 2.47 Å", "unpaired_electrons_tried_in_either_method": [0, 2], "starts": {"HSE06": 1, "r²SCAN": 19}, "largest_force_ev_per_angstrom": 0.011, "relaxed_positions_of_atoms_that_moved_over_0.15_angstrom": {"Al1": [7.13, 3.63, 3.06], "Al2": [4.79, 0.8, 7.74], "Al6": [3.81, 2.15, 2.92], "Al7": [3.33, 7.88, 3.87], "Al8": [6.45, -0.71, 2.31], "Al10": [7.83, 1.92, 9.6], "Al13": [0.57, 6.31, 5.03], "Al16": [1.49, 4.77, 7.36], "Al19": [1.75, 7.45, 0.73], "Al22": [5.95, 6.8, 2.99], "Al28": [5.91, 8.57, 6.73], "Al30": [10.14, 3.66, 4.51], "Al34": [4.41, 7.94, 1.02], "Al36": [9.32, 3.46, 7.52], "Al38": [9.8, 9.35, 2.37], "Al39": [4.86, 3.09, 5.57], "Al40": [7.04, 7.53, 9.56], "Al43": [6.1, 3.64, 8.14], "O45": [7.77, 3.07, 8.24], "O48": [5.14, 10.24, 6.38], "O50": [6.95, 2.04, 2.24], "O51": [5.4, 8.56, 2.5], "O52": [9.07, 8.84, 3.98], "O53": [2.17, 6.64, 4.4], "O56": [6.28, 3.57, 4.62], "O57": [1.84, 5.86, 1.44], "O58": [8.84, 4.07, 5.93], "O59": [3.8, 4.07, 0.56], "O60": [2.71, 10.17, 0.52], "O64": [8.68, 0.38, 9.66], "O65": [10.1, 9.79, 0.6], "O67": [8.16, -0.38, 2.12], "O70": [0.74, 4.25, 2.82], "O71": [6.52, 0.54, 8.68], "O79": [3.91, 1.83, 9.39], "O81": [2.27, 2.16, 2.05], "O82": [4.23, 1.78, 4.67], "O83": [0.95, 10.37, 2.78], "O84": [2.66, 6.0, 7.8], "O85": [10.26, 7.3, 6.45], "O86": [6.73, 4.71, 1.77], "O88": [5.96, 8.58, 10.48], "O89": [5.75, 0.27, 0.88], "O90": [3.9, 0.23, 2.95], "O91": [7.06, 8.35, 5.39], "O92": [0.55, 2.06, 4.41], "O95": [9.96, 1.47, 1.79], "O96": [8.73, 3.17, 3.48], "O97": [6.44, 2.69, 10.44], "O99": [7.05, 8.65, 8.17], "O100": [10.31, 4.52, 8.57], "O103": [0.94, 4.69, 5.67], "O104": [5.35, 2.4, 7.1], "O108": [9.44, 2.56, 10.22], "O109": [10.52, 7.68, 1.92], "Si110": [5.59, 1.93, 1.24]}}]}